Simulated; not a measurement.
{"formula": "K3Y3ZrS8", "space_group": "R-3m", "property": "band gap", "method": {"name": "HSE06, without phonons or spin–orbit coupling, but for the values that name the coupling", "program": "dft", "known_error": "In our tests on 150 semiconductors to which it gave 1 to 4 eV, HSE06 missed the measured gap by 0.3 eV on average, and was up to about 1 eV too narrow in ionic ones."}, "values": {"band_gap_eV": 2.79, "gap_type": "direct", "valence_top_at": "Γ", "conduction_bottom_at": "Γ", "least_direct_gap_eV": 2.79, "band_gap_with_spin_orbit_eV": 2.76}, "structure": {"cell": {"a": 7.884, "c": 22.132}, "sites": [["K", "9d", 0.5, 0, 0.5], ["Y", "9e", 0.5, 0, 0], ["Zr", "3a", 0, 0, 0], ["S", "6c", 0, 0, 0.2655], ["S", "18h", 0.1585, 0.8415, 0.0653]], "relaxed_in": "r²SCAN+rVV10", "starting_structure": "a calculated one from the Alexandria database"}, "ground_state": {"method": "r²SCAN+rVV10", "program": "dft", "energy_above_hull_meV_per_atom": 0, "band_gap_eV": 2.2, "magnetic_order": "none"}, "notes_on_the_results": {"notes": ["The gap with spin–orbit coupling is HSE06's, less the 0.03 eV that the coupling takes from the gap in r²SCAN on this structure."]}, "run_times": {"this_property": ["HSE06 single point with band energies (15 atoms, 25 k-points, bands at 3 k-points): 19 s on 16 vCPUs (AMD EPYC).", "r²SCAN single point, 2 runs (15 atoms): 5 s (25 k-points) and 10 s (100 k-points) on 4 vCPUs (AMD EPYC).", "r²SCAN single point with band energies (15 atoms, 25 k-points, bands at 38 k-points): 9 s on 16 vCPUs (AMD EPYC).", "r²SCAN single point with band energies (15 atoms, 25 k-points, bands at 3 k-points): 5 s on 4 vCPUs (AMD EPYC).", "r²SCAN+SOC single point with band energies (15 atoms, 25 k-points, with a search for the band edges over many further k-points): 12 s on 16 vCPUs (Intel Xeon).", "Together these used 12 vCPU-minutes.", "Of these, the runs added for a study of the band edges with spin–orbit coupling (methods run: r²SCAN, r²SCAN+SOC) used 6.9 vCPU-minutes.", "A calculation may also rest on runs that weren't added for it."]}}